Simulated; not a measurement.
{"formula": "TiRh3", "space_group": "Pm-3m", "property": "sound speeds, the Debye temperature, and rough estimates of the thermal conductivity", "method": {"name": "Christoffel's equation for sound, starting from the crystal as relaxed in RPBE", "program": "dft", "run_in": "RPBE", "by_quantity": ["Debye temperature, longitudinal speed of sound, transverse speed of sound: RPBE, from the elastic constants"], "in_general": "The elastic constants, from strained cells in the ground state's own method, give the speeds and the Debye temperature. Cahill's model gives the conductivity of a glass, and Slack's formula a rough one for the crystal, with no scattering calculated and the anharmonicity guessed from Poisson's ratio. In our test on 51 measured crystals, with r²SCAN's elastic constants, Slack's was typically off by a factor of 2.6, either way. The ground state's own program gives the stresses. Our own scripts fit the elastic constants to them, and apply the published formulas."}, "values": {"longitudinal_sound_speed_of_a_polycrystal_in_km/s": 6.09, "shear_sound_speed_of_a_polycrystal_in_km/s": 3.46, "Debye_mean_of_the_sound_speeds_in_km/s": 3.82, "highest_sound_speed_in_any_direction_in_km/s": 6.48, "lowest_sound_speed_in_any_direction_in_km/s": 2.84, "acoustic_impedance_of_a_polycrystal_in_MRayl": 62.1, "Debye_temperature_from_the_elastic_constants_in_K": 466, "least_lattice_thermal_conductivity_at_300_K_by_Cahill's_model_in_W/(m_K)": 1.05, "lattice_thermal_conductivity_at_300_K_by_Slack's_formula_in_W/(m_K)": null}, "structure": {"cell": {"a": 3.873}, "sites": [["Ti", "1a", 0, 0, 0], ["Rh", "3c", 0, 0.5, 0.5]], "relaxed_in": "RPBE", "starting_structure": "a measured one from the Crystallography Open Database"}, "notes_on_the_results": {"notes": ["Sound, from the elastic constants by the DFT code's RPBE: in a polycrystal 6.09 km/s lengthwise and 3.46 in shear, from a bulk modulus of 215 GPa, a shear modulus of 122 GPa and a density of 10.19 g/cm³. Its acoustic impedance is 62.1 MRayl.", "The three waves' speeds in km/s are 5.65, 3.95 and 3.95 along a. Over all directions they range from 2.84 to 6.48.", "Debye temperature: 466 K, from a mean speed of 3.82 km/s, which is over the single crystal's directions and weights the slowest waves most.", "Cahill's model gives 1.05 W/(m K) at 300 K for the conductivity that its lattice would have as a glass, which is roughly the least that it could have.", "In RPBE it is a metal, whose electrons carry and scatter heat, so Slack's estimate is left out."]}, "run_times": {"this_calculation": ["RPBE relaxation in a fixed cell for the elastic constants, 2 runs (4 atoms, 19×19×19 k-mesh, 1 step): 6 s each on 16 vCPUs (AMD EPYC)."]}}